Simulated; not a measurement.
{"formula": "Nb2PdSe6", "space_group": "C2/m", "property": "band gap", "method": {"name": "HSE06, without phonons or spin–orbit coupling", "program": "dft", "known_error": "In our tests HSE06 closed several narrow gaps, of up to 0.3 eV, and an optical one of 0.75 eV. A zero can also be false where the real crystal has a lower symmetry."}, "notes": ["The calculation keeps the crystal's symmetry, so it could miss a gap that needs orbitals or charges to order, or atoms to pair."], "values": {"band_gap_eV": 0.0}, "structure": {"cell": {"a": 12.599, "b": 3.386, "c": 10.472, "beta": 116.52}, "sites": [["Pd", "2a", 0, 0, 0], ["Nb", "4i", 0.3207, 0, 0.7111], ["Se", "4i", 0.0064, 0, 0.2382], ["Se", "4i", 0.2173, 0, 0.1249], ["Se", "4i", 0.3401, 0, 0.4604]], "relaxed_in": "r²SCAN+rVV10", "starting_structure": "a calculated one, made by putting other elements into a structure from the Materials Project or the Crystallography Open Database and relaxing it with the learned potential PET-OMat"}, "ground_state": {"method": "r²SCAN+rVV10", "program": "dft", "energy_above_hull_meV_per_atom": 0, "band_gap_eV": 0.0, "magnetic_order": "none"}, "notes_on_the_results": {"notes": ["The valence and conduction bands overlap, by at least 0.50 eV."]}, "run_times": {"this_property": ["HSE06 single point with band energies (9 atoms, 108 k-points, bands at 12 k-points): 3.5 min on 16 vCPUs (AMD EPYC).", "HSE06 single point (9 atoms, 108 k-points): 2.1 min on 16 vCPUs (AMD EPYC).", "Together these used 90 vCPU-minutes."]}}